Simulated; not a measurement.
{"formula": "MgPd5Au2", "space_group": "Pbam", "property": "Mössbauer parameters", "of": {"nucleus": "197Au"}, "method": {"name": "r²SCAN", "program": "dft", "known_error": "Those of linear gold(I) were 11 to 38% too small, and those of square-planar gold(III) up to 1.9 mm/s off, most of all where the measured one is near zero."}, "notes": ["Spin–orbit coupling is left out, which can move the gradients at and beside Au. In our tests it moved some heavy elements' by next to nothing, and Bi's in Bi₂Se₃ by over half."], "values": {"sites": {"Au": {"isomer_shift_mm_per_s": null, "quadrupole_splitting_mm_per_s": -0.59, "Vzz_1e21_V_per_m2": -5.5, "asymmetry": 0.2, "Vzz_axis": "at 41° to its shortest bond (to Pd)"}}}, "structure": {"cell": {"a": 5.59, "b": 11.194, "c": 4}, "sites": [["Mg", "2a", 0, 0, 0], ["Pd", "2c", 0, 0.5, 0], ["Pd", "4g", 0.0067, 0.2487, 0], ["Pd", "4h", 0.2433, 0.8766, 0.5], ["Au", "4h", 0.2444, 0.6256, 0.5]], "relaxed_in": "r²SCAN", "starting_structure": "a calculated one from the Open Quantum Materials Database"}, "ground_state": {"method": "r²SCAN", "program": "dft", "energy_above_hull_meV_per_atom": 0, "magnetic_order": "none"}, "notes_on_the_results": {"notes": ["The parameters are for atoms at rest. Velocities are for the γ ray of 77.3 keV. The splitting has the sign of eQVzz, for the ground level's tabulated quadrupole moment Q of +547 mb (Stone, IAEA, INDC(NDS)-0833, 2021).", "At Au the isomer shift comes out as +1.71 mm/s.", "By Löwdin's projections in the DFT code, Au's d orbitals hold 9.74 electrons, and dxy + dx²−y² − (dxz + dyz)/2 − dz² is +0.01, with z along the axis of Vzz. These counts move charge from anions to cations, so they compare only between sites with like neighbours, and to about 0.03 electron. A positive imbalance makes Vzz more positive, but uneven p orbitals, which aren't counted, often outweigh it.", "The isomer shift is against a source in Pt, from the density at the nucleus by a straight line that is fitted to the measured shifts of 12 sites. It misses those by nearly a fifth of their range, so the shift isn't given as a value."]}, "run_times": {"this_property": ["r²SCAN single point with electric field gradients (16 atoms, 704 k-points): 2.1 min on 4 vCPUs (Intel Xeon).", "r²SCAN single point with electric field gradients on a coarser k-mesh as a check (16 atoms, 378 k-points): 72 s on 4 vCPUs (Intel Xeon).", "r²SCAN single point (16 atoms, 378 k-points): 23 s on 16 vCPUs (AMD EPYC).", "Together these used 19 vCPU-minutes."]}}